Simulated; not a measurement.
{"formula": "PbSe", "space_group": "P6_3mc", "property": "surface energy and band edges", "of": {"face": "(1 0 -1 2)", "terminations": ["Se, with 2 Pb at 0.58 Å beneath it as cut", "Se, with 2 Pb at 0.30 Å beneath it as cut"]}, "method": {"name": "r²SCAN+rVV10 on a slab", "program": "dft"}, "notes": ["The cut breaks 13.4 Pb–Se (2.98 to 3.22 Å) bonds per nm², for the two new faces together.", "The slab's two sides differ, so its energy and stress are their means, and any pair of numbers is in the order of the terminations.", "The slab is bare and stoichiometric. A learned potential (PET-OMat) chose its cut.", "The values leave out spin–orbit coupling.", "The remaining notes are on the crystal's structure and ground state.", "Without spin–orbit coupling, the gap in r²SCAN+rVV10 of a compound of Pb, Bi or Po can be far wider than the real one, as it is in PbTe and Bi₂Te₃.", "With spin–orbit coupling a gap in r²SCAN+rVV10 is usually too narrow, so it needn't be nearer the real one than the gap without."], "caution": "Some of these results are doubtful; see the notes after them.", "structure": {"cell": {"a": 4.233, "c": 7.626}, "sites": [["Pb", "2a", 0, 0, 0], ["Se", "2b", "1/3", "2/3", 0.2242]], "relaxed_in": "r²SCAN+rVV10", "starting_structure": "a calculated one from the Alexandria database", "slab": {"atoms": 32, "thickness_A": 21.1, "surface_cell": {"a": 4.23, "b": 10.58, "gamma": 90.0}}}, "values": {"mean_surface_energy_J_per_m2": null, "ionisation_energy_eV": null, "electron_affinity_eV": null}, "ground_state": {"method": "r²SCAN+rVV10", "program": "dft", "energy_above_hull_meV_per_atom": 56, "magnetic_order": "none"}, "notes_on_the_results": {"notes": ["As cut, the slab seems to have an electric field inside, from a polar cut or from charge that passes between its sides, and it wasn't relaxed. Another termination of this face needn't have one. Such a field tilts a slab's levels, and makes its energy depend on its thickness. So its figures are unreliable, and none is given as a value.", "The remaining notes are on the crystal's structure and ground state.", "The crystal lies 56 meV per atom above another structure of this formula, a measured one (COD 9011360) in space group Fm-3m."], "on_the_method": {"known_error": "None applies, since it gives no value."}}, "run_times": {"this_property": ["The learned potential PET-OMat, first guess at the structure, which DFT may not use (4 atoms): 10 s on 4 vCPUs (AMD EPYC).", "The learned potential PET-OMat, screening and relaxations of candidate slabs, 5 runs (at most 128 atoms): from 30 s (1 face) to 2.6 min (13 faces) on 16 vCPUs, summing to 5.0 min.", "r²SCAN+rVV10 relaxation in a fixed cell, 3 runs (18 k-points, cell with vacuum): from 17 s (16 atoms, 5 steps) to 40 s (16 atoms, 6 steps) on 16 vCPUs, summing to 84 s.", "r²SCAN+rVV10 single point, 10 runs: from 16 s (4 atoms, 280 k-points) to 2.0 min (4 atoms, 1,950 k-points) on 4 vCPUs (AMD EPYC), summing to 6.1 min.", "r²SCAN+rVV10 single point, 17 runs: from 14 s (8 atoms, 204 k-points) to 3.0 min (56 atoms, 52 k-points, cell with vacuum) on 16 vCPUs (AMD EPYC), summing to 22 min.", "r²SCAN+rVV10 single point with band energies (24 atoms, 28 k-points, bands at 26 k-points, cell with vacuum): 47 s on 16 vCPUs (AMD EPYC).", "r²SCAN+rVV10 single point with band energies (4 atoms, 196 k-points, bands at 1 k-point): 7 s on 4 vCPUs (AMD EPYC).", "HSE06 single point with band energies (4 atoms, 196 k-points, bands at 5 k-points): 49 s on 16 vCPUs (Intel Xeon).", "HSE06 single point (16 atoms, 12 k-points, cell with vacuum): 47 s on 16 vCPUs (AMD EPYC).", "Together these used 8.5 vCPU-hours.", "These runs were for 9 cuts of its faces together."]}}